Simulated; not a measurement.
{"material": "amorphous Hf₀.₈Ti₀.₂O₂ on GaN", "family": "amorphous insulators on GaN and silicon carbide", "design": {"channel": "GaN", "host": "Hf", "guest": "Ti", "share": 0.2, "nitrogen": 0}, "what": "one cell of amorphous Hf₀.₈Ti₀.₂O₂", "formula": "Hf28Ti7O70", "method": "Quenched from the melt with the learned potential PET-MAD, which also gave the vibrations, and relaxed with its cell in r²SCAN (our DFT code). The gap with vibrations is from one snapshot, so its difference from the gap at rest is noisy. A gap is at Γ. It passes over one filled level for every 20 anions, and up to as many empty ones that are spread over fewer than ten atoms. The optical permittivity is from r²SCAN in VASP.", "check_against_measurements": {"summary": "Barriers for holes were compared with 18 photoemission values from three groups, mostly of simple oxides on GaN. A change of insulator within one group's values was 0.63 eV off, against 1.03 eV for predicting no change, but among the metal oxides alone it was hardly better than predicting no change. Barriers for electrons failed the same check (1.6 eV off, no better than no change), and oxynitrides, the interface's own dipole and the other properties are unchecked.", "properties": {"barrier for holes": {"bar": "missed, with an error in a change of 0.63 eV, where 0.5 was allowed and predicting no change gives 1.03", "least_change_taken_as_resolved": "0.65 eV"}}, "failed": {"barrier for electrons": "an error in a change of 1.63 eV, against a bar of 0.50 and 1.60 for predicting no change"}}, "known_limit": "Against 12 measured cases on GaN and SiC, ten of this method's conduction edges were within about 0.8 eV, as often high as low. MgO's was about 3 eV too low, and that of an oxide of Al and Ti 1.5 eV too high. So a change in the barrier for electrons between insulators was no better than predicting none.", "caveats": ["By our own rule, a cell is partly crystallised if its cations' strongest Bragg peak is over half a perfect crystal's. Glassy ones have 0.15 to 0.4 of it, and some lie between.", "The hybrid's gaps of these glasses can miss those of real films by about 2 eV either way. Silica's is 9.9 eV against a measured 8.9 (Afanas'ev and Stesmans, 2000), and MgO's barriers on GaN are 2.3 eV for holes and 0.1 for electrons, against a measured 1.2 and 2.8 (Supardan and colleagues, 2019)."], "quench_ps": 13.8, "partly_crystallised": false, "density_g_cm3": 7.473, "optical_permittivity_zz": 4.052, "gap_ev": {"r2scan": 4.098, "hse06": 5.348, "dielectric_dependent_pbe0": 6.092, "dielectric_dependent_pbe0_with_vibrations": 5.741}, "cations": {"Hf": {"anions_around": 6.179, "median_bond_angstrom": 2.109}, "Ti": {"anions_around": 4.857, "median_bond_angstrom": 1.872}}, "largest_force_left_ev_angstrom": 0.046, "structure_from_learned_potential": {"lattice_angstrom": [[11.268, 0.0, 0.0], [0.0, 11.268, 0.0], [0.0, 0.0, 11.268]], "sites_fractional": [["O", 0.1718, 0.4651, 0.3117], ["O", 0.4538, 0.0985, 0.3879], ["O", 0.3105, 0.3124, 0.445], ["O", 0.766, 0.6915, 0.4553], ["O", 0.7263, 0.459, 0.2625], ["O", 0.842, 0.7313, 0.7009], ["Hf", 0.9329, 0.2148, 0.9417], ["Hf", 0.5451, 0.4945, 0.2536], ["Hf", 0.3984, 0.0044, 0.9601], ["Hf", 0.6181, 0.0303, 0.3446], ["Hf", 0.2992, 0.1331, 0.4888], ["Hf", 0.6966, 0.7907, 0.5885], ["Hf", 0.7576, 0.3968, 0.0741], ["O", 0.2966, 0.7318, 0.4234], ["O", 0.9348, 0.3514, 0.0546], ["O", 0.9439, 0.5306, 0.3483], ["Hf", 0.9876, 0.7751, 0.6104], ["O", 0.3203, 0.766, 0.7172], ["O", 0.716, 0.1493, 0.4338], ["Hf", 0.0172, 0.4397, 0.1999], ["O", 0.6388, 0.947, 0.5051], ["O", 0.4232, 0.2183, 0.6102], ["Ti", 0.4841, 0.4491, 0.9362], ["Hf", 0.7237, 0.3544, 0.7481], ["O", 0.102, 0.2625, 0.8707], ["O", 0.6671, 0.179, 0.7039], ["O", 0.8106, 0.3659, 0.4744], ["O", 0.3852, 0.4013, 0.2171], ["O", 0.0622, 0.8627, 0.4664], ["O", 0.0895, 0.8609, 0.7317], ["Ti", 0.0674, 0.9314, 0.8792], ["Hf", 0.6801, 0.1056, 0.069], ["O", 0.3571, 0.9575, 0.5526], ["Hf", 0.2943, 0.5971, 0.3019], ["O", 0.086, 0.9586, 0.2027], ["O", 0.8608, 0.9046, 0.5489], ["O", 0.993, 0.0634, 0.8406], ["O", 0.9241, 0.1161, 0.5891], ["Hf", 0.806, 0.6354, 0.292], ["O", 0.8389, 0.4888, 0.6793], ["O", 0.3106, 0.1206, 0.0741], ["O", 0.1958, 0.1002, 0.6499], ["O", 0.0326, 0.6189, 0.5655], ["Hf", 0.9479, 0.4665, 0.5301], ["O", 0.9762, 0.598, 0.868], ["O", 0.6243, 0.7226, 0.7466], ["O", 0.3343, 0.4076, 0.9676], ["Hf", 0.0596, 0.1489, 0.2491], ["O", 0.2926, 0.9408, 0.3479], ["O", 0.4331, 0.9892, 0.7783], ["Hf", 0.2411, 0.265, 0.9807], ["O", 0.6139, 0.406, 0.6217], ["O", 0.7532, 0.2395, 0.9621], ["Ti", 0.9768, 0.012, 0.4649], ["O", 0.0004, 0.8479, 0.0007], ["O", 0.7462, 0.4698, 0.8916], ["O", 0.5472, 0.3335, 0.8365], ["O", 0.5149, 0.7495, 0.5477], ["O", 0.5723, 0.3489, 0.3762], ["O", 0.5112, 0.8688, 0.3116], ["Hf", 0.2769, 0.9334, 0.7107], ["O", 0.7935, 0.7123, 0.9406], ["O", 0.7133, 0.9375, 0.7281], ["O", 0.3454, 0.1775, 0.8669], ["O", 0.5771, 0.4443, 0.0751], ["O", 0.5554, 0.0934, 0.9405], ["Hf", 0.9668, 0.6655, 0.0351], ["Hf", 0.371, 0.0456, 0.2273], ["Hf", 0.5125, 0.7795, 0.1509], ["Ti", 0.7291, 0.3052, 0.3572], ["O", 0.394, 0.5134, 0.6344], ["O", 0.5513, 0.8445, 0.9858], ["Hf", 0.4932, 0.172, 0.7677], ["Ti", 0.4144, 0.839, 0.4525], ["O", 0.7814, 0.9685, 0.9923], ["Hf", 0.6944, 0.8441, 0.8809], ["O", 0.473, 0.5907, 0.8737], ["Hf", 0.4533, 0.6568, 0.7082], ["O", 0.1801, 0.7044, 0.2236], ["O", 0.1514, 0.2958, 0.1482], ["O", 0.2485, 0.1627, 0.294], ["Hf", 0.4658, 0.394, 0.5298], ["O", 0.9684, 0.287, 0.2956], ["O", 0.7255, 0.2464, 0.186], ["Hf", 0.1543, 0.8437, 0.3147], ["O", 0.0872, 0.5543, 0.0849], ["O", 0.6374, 0.6655, 0.2212], ["O", 0.8604, 0.548, 0.1228], ["O", 0.9, 0.7658, 0.2011], ["O", 0.7309, 0.9801, 0.2088], ["O", 0.8892, 0.2666, 0.7702], ["Ti", 0.2659, 0.3322, 0.2856], ["O", 0.2279, 0.9568, 0.8933], ["O", 0.0588, 0.3452, 0.5891], ["O", 0.444, 0.5361, 0.3971], ["Hf", 0.7504, 0.0613, 0.603], ["Hf", 0.9004, 0.9404, 0.1458], ["Hf", 0.0482, 0.2084, 0.6922], ["O", 0.9176, 0.0347, 0.3207], ["O", 0.1083, 0.1011, 0.4348], ["O", 0.4174, 0.6343, 0.1763], ["O", 0.5376, 0.0853, 0.1793], ["O", 0.9593, 0.1089, 0.0905], ["O", 0.3756, 0.9016, 0.1132], ["Ti", 0.8322, 0.5982, 0.811]]}, "structure_after_r2scan": {"lattice_angstrom": [[11.434, 0.131, -0.17], [0.131, 11.281, 0.082], [-0.17, 0.082, 11.121]], "sites_fractional": [["O", 0.1694, 0.4671, 0.3114], ["O", 0.4554, 0.0987, 0.3884], ["O", 0.3104, 0.3143, 0.4419], ["O", 0.7664, 0.6913, 0.454], ["O", 0.7224, 0.4597, 0.2611], ["O", 0.8454, 0.7284, 0.698], ["Hf", 0.9326, 0.2154, 0.9431], ["Hf", 0.5421, 0.498, 0.2498], ["Hf", 0.4017, 0.0109, 0.9614], ["Hf", 0.6183, 0.0305, 0.3448], ["Hf", 0.3017, 0.134, 0.4893], ["Hf", 0.7004, 0.789, 0.5887], ["Hf", 0.7547, 0.3991, 0.072], ["O", 0.3029, 0.7308, 0.4181], ["O", 0.9297, 0.3507, 0.056], ["O", 0.9394, 0.5273, 0.3506], ["Hf", 0.9907, 0.7724, 0.6156], ["O", 0.3263, 0.7659, 0.7117], ["O", 0.7141, 0.1486, 0.4348], ["Hf", 0.0131, 0.4388, 0.2015], ["O", 0.6459, 0.9469, 0.5053], ["O", 0.4241, 0.2175, 0.6077], ["Ti", 0.4801, 0.4483, 0.9316], ["Hf", 0.7221, 0.3508, 0.7497], ["O", 0.0987, 0.2612, 0.8718], ["O", 0.668, 0.1751, 0.7043], ["O", 0.8115, 0.3623, 0.4733], ["O", 0.3734, 0.4157, 0.2149], ["O", 0.0661, 0.8571, 0.4713], ["O", 0.0943, 0.8585, 0.7367], ["Ti", 0.0754, 0.9291, 0.8847], ["Hf", 0.6814, 0.1073, 0.07], ["O", 0.3587, 0.9578, 0.5537], ["Hf", 0.2927, 0.5949, 0.2928], ["O", 0.084, 0.9558, 0.2051], ["O", 0.8665, 0.904, 0.5504], ["O", 0.9985, 0.0617, 0.8447], ["O", 0.9277, 0.113, 0.5902], ["Hf", 0.8027, 0.6342, 0.29], ["O", 0.8323, 0.4875, 0.6802], ["O", 0.3111, 0.1273, 0.0742], ["O", 0.1978, 0.101, 0.651], ["O", 0.0288, 0.6153, 0.5695], ["Hf", 0.9427, 0.4664, 0.5341], ["O", 0.9677, 0.5956, 0.8697], ["O", 0.6315, 0.7187, 0.7488], ["O", 0.3317, 0.4128, 0.9598], ["Hf", 0.0637, 0.1463, 0.2493], ["O", 0.2939, 0.9427, 0.3459], ["O", 0.432, 0.9903, 0.7798], ["Hf", 0.2427, 0.2701, 0.9764], ["O", 0.6148, 0.4007, 0.6161], ["O", 0.7534, 0.2403, 0.9599], ["Ti", 0.9811, 0.0095, 0.4674], ["O", 0.0021, 0.8463, 0.0017], ["O", 0.74, 0.471, 0.8921], ["O", 0.5466, 0.3338, 0.8338], ["O", 0.5204, 0.7504, 0.5464], ["O", 0.5682, 0.349, 0.3703], ["O", 0.5108, 0.8712, 0.3129], ["Hf", 0.2786, 0.9332, 0.7118], ["O", 0.7927, 0.7147, 0.9425], ["O", 0.7175, 0.9339, 0.7284], ["O", 0.35, 0.1828, 0.8664], ["O", 0.5718, 0.4388, 0.0747], ["O", 0.5601, 0.0919, 0.937], ["Hf", 0.9623, 0.6671, 0.036], ["Hf", 0.3722, 0.0481, 0.2283], ["Hf", 0.5076, 0.7821, 0.151], ["Ti", 0.7238, 0.3056, 0.3572], ["O", 0.4007, 0.5131, 0.6359], ["O", 0.5502, 0.8478, 0.9876], ["Hf", 0.4969, 0.1722, 0.7679], ["Ti", 0.4144, 0.8396, 0.4516], ["O", 0.7802, 0.9678, 0.9954], ["Hf", 0.6912, 0.8468, 0.8843], ["O", 0.4764, 0.5941, 0.8749], ["Hf", 0.4594, 0.6573, 0.7051], ["O", 0.1739, 0.707, 0.2236], ["O", 0.1508, 0.2962, 0.1421], ["O", 0.2487, 0.1634, 0.2957], ["Hf", 0.4643, 0.3946, 0.5262], ["O", 0.9804, 0.2854, 0.2993], ["O", 0.7246, 0.2472, 0.187], ["Hf", 0.1589, 0.8433, 0.3212], ["O", 0.0819, 0.5526, 0.0876], ["O", 0.6327, 0.665, 0.2207], ["O", 0.8578, 0.5472, 0.1229], ["O", 0.8937, 0.7643, 0.2001], ["O", 0.7335, 0.9839, 0.2132], ["O", 0.8871, 0.2628, 0.7678], ["Ti", 0.2619, 0.3353, 0.281], ["O", 0.2343, 0.9583, 0.8953], ["O", 0.0555, 0.3437, 0.5925], ["O", 0.4438, 0.537, 0.3954], ["Hf", 0.7557, 0.0604, 0.6043], ["Hf", 0.9001, 0.9399, 0.1493], ["Hf", 0.0489, 0.2046, 0.694], ["O", 0.9199, 0.0355, 0.3215], ["O", 0.112, 0.0935, 0.4344], ["O", 0.414, 0.6394, 0.1715], ["O", 0.5363, 0.0837, 0.1738], ["O", 0.9549, 0.1084, 0.0929], ["O", 0.3736, 0.9056, 0.1133], ["Ti", 0.8248, 0.5986, 0.8098]]}, "run_times": ["r²SCAN and HSE06 on the channel's crystal in our DFT code (4 atoms): 11 s on 16 vCPUs (Intel Xeon).", "melt, quench and vibrations of the glass with PET-MAD, 6 runs (105 atoms): 1,038 to 2,885 s each on 4 vCPUs (AMD EPYC, Intel Xeon).", "r²SCAN relaxation of the glass in our DFT code, 6 runs (105 atoms): 262 to 854 s each on 16 vCPUs (AMD EPYC, Intel Xeon).", "levels of the glass in our DFT code, once with HSE06 and twice with dielectric-dependent PBE0, 6 runs (105 atoms): 416 to 771 s each on 16 vCPUs (AMD EPYC, Intel Xeon).", "melt and quench of the insulator on the channel with PET-MAD, 10 runs (282 atoms): 707 to 2,225 s each on 16 vCPUs (AMD EPYC, Intel Xeon).", "r²SCAN relaxation of the stack in our DFT code, 10 runs (372 atoms): 356 to 1,303 s each on 16 vCPUs (AMD EPYC, Intel Xeon)."]}